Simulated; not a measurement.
{"material": "KTaO₃/YScO₃ on SrTiO₃(001)", "family": "junctions of perovskite oxides", "design": {"substrate": "SrTiO3", "face": "001", "first": "KTaO3", "second": "YScO3"}, "junction": "KTaO₃/YScO₃ on SrTiO₃(001)", "structure": "perovskite", "substrate": "SrTiO₃", "face": "(001)", "method": {"program": "dft", "version": "0.2.0 for most permittivities and relaxations of superlattices", "settings": "PAW at 520 eV. Each layer is relaxed in r²SCAN as a strained bulk crystal. Its band edges are those of a dielectric-dependent hybrid, which is PBE0 with its share of exact exchange set once to the inverse of the layer's electronic permittivity in r²SCAN. r²SCAN adds the shifts from a finer k-mesh and from spin–orbit coupling. The potentials at the atoms of an r²SCAN superlattice line up the two layers, whose middles are held while the interfaces relax, and the barriers are the mean of its two interfaces'."}, "check_against_measurements": {"summary": "The barrier for holes was compared with five measured junctions (Schafranek et al., 2011; Treske et al., 2015; Baniecki et al., 2017; Kim et al., 2019; Hoffmann et al., 2026), which are too few for a verdict. Two of the five are photoemission values that their authors think 0.3 and 0.4 eV too small, and two more junctions were left out since laboratories disagree. Its mean error was 0.58 eV in a value, more than the measured values' mean size of 0.34 eV, and 0.43 eV in a change between two junctions, which beats predicting no change (0.73 eV) only through one of the five. Two barriers calculated as 1.1 eV were measured as 0.16 and 0.30 eV, and one calculated as −0.54 eV as 0.15 eV. HSE06, which hadn't been chosen beforehand, did better on the same five, with 0.37 eV in a value and 0.16 eV in a change. The barrier for electrons did worse than predicting no change, with a mean error of 1.2 eV on six junctions, whose values were derived from valence offsets and gaps, or from tunnelling fits that their authors call underestimates (Kim et al., 2017 and 2019; Cho et al., 2021). Alloys and the gaps are unchecked.", "properties": {"barrier for holes": {"bar": "missed, with too few cases, an error in a change of 0.43 eV, against a bar of 0.35 and 0.73 for predicting no change, and an error in a value of 0.58 eV, against a bar of 0.17", "least_change_taken_as_resolved": "0.75 eV"}}, "failed": {"barrier for electrons": "an error in a change of 0.83 eV, against a bar of 0.13 and 0.27 for predicting no change"}}, "warnings": "An alloy is one small ordered cell, the interfaces are undoped, and the atoms don't vibrate. Whether a layer could be grown, or would relax its strain, separate or take another structure, is untested. Each bulk layer keeps a centre of inversion, so a ferroelectric is calculated unpolarised. The superlattice's free planes can polarise. In five junctions with a titanate, barring their moves in the plane changed the r²SCAN line-up by up to 0.05 eV. Relaxed in the DFT code's r²SCAN, eleven alloys' lattice constants lay from 0.1% below to 0.8% above the interpolated ones, so an alloy's strains can be out by that much. Two B cations in equal amounts are in rock-salt order, whose gap may be far from a random alloy's. The layers share an AO plane at one interface and a BO₂ plane at the other, and the barriers are the mean of the two. Those planes leave no charge even where the cations' valences differ, so any electron gas is left out.", "definitions": "The barrier for electrons is the second layer's conduction edge less the first's, and that for holes is the first's valence edge less the second's. Of the four methods, the last is the result, and the only one that the check against measurements speaks of. The substrate only sets the lattice in the plane. Strain is positive under tension, against a lattice that in an alloy is interpolated linearly between calculated ones.", "barriers_from_the_first_layer_into_the_second_eV": {"r²SCAN": {"electrons": 2.606, "holes": -0.272}, "HSE06": {"electrons": 2.908, "holes": -0.255}, "dielectric-dependent hybrid": {"electrons": 2.958, "holes": -0.113}, "that hybrid with spin–orbit coupling": {"electrons": 3.102, "holes": -0.12}}, "calculated_alignment": "staggered (type II)", "layers": [{"material": "KTaO₃", "is_an_ordered_model_of_an_alloy": false, "strains_along_the_cell_vectors_in_the_plane_percent": [-2.11, -2.11], "principal_strains_in_the_plane_percent": [-2.11, -2.11], "strain_along_the_growth_percent": 0.8, "mean_bonds_A": {"Ta–O": 1.972}, "mean_B_O_B_angles_degrees": {"in the plane": 179.8, "across the plane": 180.0}, "electronic_permittivity_r2scan": 4.86, "share_of_exact_exchange": 0.206, "orbitals_of_the_edges_r2scan": {"valence": {"O 2p": 0.999}, "conduction": {"Ta 5d": 1.0}}, "gap_eV": {"r²SCAN": 2.68, "HSE06": 3.64, "dielectric-dependent hybrid": 3.999, "that hybrid with spin–orbit coupling": 3.854}, "structure_before_relaxing_A": {"symbols": ["O", "O", "O", "O", "O", "O", "O", "O", "O", "O", "O", "O", "Ta", "Ta", "Ta", "Ta", "K", "K", "K", "K"], "cell": [[5.524, 0.0, 0.0], [0.0, 5.524, 0.0], [0.0, 0.0, 8.082705]], "positions": [[1.2429, 1.5191, -0.202078], [4.0049, 1.2429, 0.202078], [1.5191, 4.2811, -0.202078], [4.2811, 4.0049, 0.202078], [0.276186, 0.0, 2.020676], [2.485814, 2.762, 2.020676], [1.2429, 1.5191, 4.24343], [4.0049, 1.2429, 3.839274], [1.5191, 4.2811, 4.24343], [4.2811, 4.0049, 3.839274], [-0.276186, 0.0, 6.062029], [3.038186, 2.762, 6.062029], [0.0, 0.0, 0.0], [2.762, 2.762, 0.0], [0.0, 0.0, 4.041352], [2.762, 2.762, 4.041352], [2.762, 0.0, 2.020676], [0.0, 2.762, 2.020676], [2.762, 0.0, 6.062029], [0.0, 2.762, 6.062029]]}, "structure_after_relaxing_A": {"symbols": ["O", "O", "O", "O", "O", "O", "O", "O", "O", "O", "O", "O", "Ta", "Ta", "Ta", "Ta", "K", "K", "K", "K"], "cell": [[5.524, 0.0, 0.0], [0.0, 5.524, 0.0], [0.0, 0.0, 8.043456]], "positions": [[1.378832, 1.383162, 8.042561], [4.140832, 1.378838, 0.000896], [1.383168, 4.145162, 8.042561], [4.145168, 4.140838, 0.000896], [0.00083, 0.000186, 2.010864], [2.76117, 2.762186, 2.010864], [1.378832, 1.383162, 4.022624], [4.140832, 1.378838, 4.020832], [1.383168, 4.145162, 4.022624], [4.145168, 4.140838, 4.020832], [5.52317, -0.000186, 6.032592], [2.76283, 2.761814, 6.032592], [0.0, 0.0, -0.0], [2.762, 2.762, -0.0], [0.0, 0.0, 4.021728], [2.762, 2.762, 4.021728], [2.761977, -3e-06, 2.010864], [2.3e-05, 2.761997, 2.010864], [2.762023, 3e-06, 6.032592], [-2.3e-05, 2.762003, 6.032592]]}}, {"material": "YScO₃", "is_an_ordered_model_of_an_alloy": false, "strains_along_the_cell_vectors_in_the_plane_percent": [-0.9, -0.9], "principal_strains_in_the_plane_percent": [-0.9, -0.9], "strain_along_the_growth_percent": 1.2, "mean_bonds_A": {"Sc–O": 2.094}, "mean_B_O_B_angles_degrees": {"in the plane": 141.0, "across the plane": 137.8}, "electronic_permittivity_r2scan": 4.34, "share_of_exact_exchange": 0.23, "orbitals_of_the_edges_r2scan": {"valence": {"O 2p": 0.965, "Y 4p": 0.006, "Y 4d": 0.026}, "conduction": {"O 2p": 0.058, "Sc 3d": 0.841, "Y 4d": 0.101}}, "gap_eV": {"r²SCAN": 5.015, "HSE06": 6.294, "dielectric-dependent hybrid": 6.843, "that hybrid with spin–orbit coupling": 6.835}, "structure_before_relaxing_A": {"symbols": ["O", "O", "O", "O", "O", "O", "O", "O", "O", "O", "O", "O", "Sc", "Sc", "Sc", "Sc", "Y", "Y", "Y", "Y"], "cell": [[5.524, 0.0, 0.0], [0.0, 5.524, 0.0], [0.0, 0.0, 7.925734]], "positions": [[1.2429, 1.5191, -0.198139], [4.0049, 1.2429, 0.198139], [1.5191, 4.2811, -0.198139], [4.2811, 4.0049, 0.198139], [0.276206, 0.0, 1.981434], [2.485794, 2.762, 1.981434], [1.2429, 1.5191, 4.161006], [4.0049, 1.2429, 3.764728], [1.5191, 4.2811, 4.161006], [4.2811, 4.0049, 3.764728], [-0.276206, 0.0, 5.944301], [3.038206, 2.762, 5.944301], [0.0, 0.0, 0.0], [2.762, 2.762, 0.0], [0.0, 0.0, 3.962867], [2.762, 2.762, 3.962867], [2.762, 0.0, 1.981434], [0.0, 2.762, 1.981434], [2.762, 0.0, 5.944301], [0.0, 2.762, 5.944301]]}, "structure_after_relaxing_A": {"symbols": ["O", "O", "O", "O", "O", "O", "O", "O", "O", "O", "O", "O", "Sc", "Sc", "Sc", "Sc", "Y", "Y", "Y", "Y"], "cell": [[5.524, 0.0, 0.0], [0.0, 5.524, 0.0], [0.0, 0.0, 7.977825]], "positions": [[1.083969, 1.679674, 7.428888], [3.845969, 1.082326, 0.548937], [1.678031, 4.441674, 7.428888], [4.440031, 3.844326, 0.548937], [0.709903, 0.29932, 1.994456], [2.052097, 3.06132, 1.994456], [1.083969, 1.679674, 4.537849], [3.845969, 1.082326, 3.439976], [1.678031, 4.441674, 4.537849], [4.440031, 3.844326, 3.439976], [4.814097, -0.29932, 5.983369], [3.471903, 2.46268, 5.983369], [-0.0, 0.0, 0.0], [2.762, 2.762, 0.0], [0.0, -0.0, 3.988913], [2.762, 2.762, 3.988913], [2.865009, -0.308366, 1.994456], [-0.103009, 2.453634, 1.994456], [2.658991, 0.308366, 5.983369], [0.103009, 3.070366, 5.983369]]}}], "superlattice": {"thicknesses_A": {"KTaO₃": 22.1, "YScO₃": 25.9}, "atoms_held": [1, 3, 6, 8, 11, 14, 17, 20, 23, 26, 29, 31, 34, 36, 39, 42, 45, 48, 51, 53, 56, 59, 63, 66, 70, 73, 76, 79, 82, 85, 89, 92, 95, 98, 102, 105, 108, 111, 115, 118], "structure_before_relaxing_A": {"symbols": ["O", "O", "O", "O", "O", "O", "O", "O", "O", "O", "O", "O", "O", "O", "O", "O", "O", "O", "O", "O", "O", "O", "O", "O", "O", "O", "O", "O", "O", "O", "O", "O", "O", "Ta", "Ta", "Ta", "Ta", "Ta", "Ta", "Ta", "Ta", "Ta", "Ta", "Ta", "K", "K", "K", "K", "K", "K", "K", "K", "K", "K", "K", "O", "O", "O", "O", "O", "O", "O", "O", "O", "O", "O", "O", "O", "O", "O", "O", "O", "O", "O", "O", "O", "O", "O", "O", "O", "O", "O", "O", "O", "O", "O", "O", "O", "O", "O", "O", "O", "O", "O", "Sc", "Sc", "Sc", "Sc", "Sc", "Sc", "Sc", "Sc", "Sc", "Sc", "Sc", "Sc", "Sc", "Y", "Y", "Y", "Y", "Y", "Y", "Y", "Y", "Y", "Y", "Y", "Y", "Y"], "cell": [[5.524, 0.0, 0.0], [0.0, 5.524, 0.0], [0.0, 0.0, 48.047435]], "positions": [[1.378832, 1.383162, 48.04654], [1.378832, 1.383162, 8.042561], [1.378832, 1.383162, 16.086017], [4.140832, 1.378838, 8.044352], [4.140832, 1.378838, 16.087808], [1.383168, 4.145162, 48.04654], [1.383168, 4.145162, 8.042561], [1.383168, 4.145162, 16.086017], [4.145168, 4.140838, 8.044352], [4.145168, 4.140838, 16.087808], [0.00083, 0.000186, 2.010864], [0.00083, 0.000186, 10.05432], [0.00083, 0.000186, 18.097776], [2.76117, 2.762186, 2.010864], [2.76117, 2.762186, 10.05432], [2.76117, 2.762186, 18.097776], [1.378832, 1.383162, 4.022624], [1.378832, 1.383162, 12.06608], [1.378832, 1.383162, 20.109536], [4.140832, 1.378838, 4.020832], [4.140832, 1.378838, 12.064288], [4.140832, 1.378838, 20.107744], [1.383168, 4.145162, 4.022624], [1.383168, 4.145162, 12.06608], [1.383168, 4.145162, 20.109536], [4.145168, 4.140838, 4.020832], [4.145168, 4.140838, 12.064288], [4.145168, 4.140838, 20.107744], [5.52317, 5.523814, 6.032592], [5.52317, 5.523814, 14.076048], [2.76283, 2.761814, 6.032592], [2.76283, 2.761814, 14.076048], [2.76283, 2.761814, 22.119504], [0.0, 0.0, -0.0], [0.0, 0.0, 8.043456], [0.0, 0.0, 16.086912], [2.762, 2.762, 8.043456], [2.762, 2.762, 16.086912], [0.0, 0.0, 4.021728], [0.0, 0.0, 12.065184], [0.0, 0.0, 20.10864], [2.762, 2.762, 4.021728], [2.762, 2.762, 12.065184], [2.762, 2.762, 20.10864], [2.761977, 5.523997, 2.010864], [2.761977, 5.523997, 10.05432], [2.761977, 5.523997, 18.097776], [2.3e-05, 2.761997, 2.010864], [2.3e-05, 2.761997, 10.05432], [2.3e-05, 2.761997, 18.097776], [2.762023, 3e-06, 6.032592], [2.762023, 3e-06, 14.076048], [5.523977, 2.762003, 6.032592], [5.523977, 2.762003, 14.076048], [5.523977, 2.762003, 22.119504], [1.083969, 1.679674, 23.565023], [1.083969, 1.679674, 31.542848], [1.083969, 1.679674, 39.520673], [3.845969, 1.082326, 24.662897], [3.845969, 1.082326, 32.640722], [3.845969, 1.082326, 40.618547], [3.845969, 1.082326, 0.548937], [1.678031, 4.441674, 23.565023], [1.678031, 4.441674, 31.542848], [1.678031, 4.441674, 39.520673], [4.440031, 3.844326, 24.662897], [4.440031, 3.844326, 32.640722], [4.440031, 3.844326, 40.618547], [4.440031, 3.844326, 0.548937], [0.709903, 0.29932, 26.108416], [0.709903, 0.29932, 34.086241], [0.709903, 0.29932, 42.064066], [2.052097, 3.06132, 26.108416], [2.052097, 3.06132, 34.086241], [2.052097, 3.06132, 42.064066], [1.083969, 1.679674, 28.651809], [1.083969, 1.679674, 36.629634], [1.083969, 1.679674, 44.607459], [3.845969, 1.082326, 27.553936], [3.845969, 1.082326, 35.531761], [3.845969, 1.082326, 43.509586], [1.678031, 4.441674, 28.651809], [1.678031, 4.441674, 36.629634], [1.678031, 4.441674, 44.607459], [4.440031, 3.844326, 27.553936], [4.440031, 3.844326, 35.531761], [4.440031, 3.844326, 43.509586], [4.814097, 5.22468, 22.119504], [4.814097, 5.22468, 30.097329], [4.814097, 5.22468, 38.075154], [4.814097, 5.22468, 46.052979], [3.471903, 2.46268, 30.097329], [3.471903, 2.46268, 38.075154], [3.471903, 2.46268, 46.052979], [0.0, 0.0, 24.11396], [0.0, 0.0, 32.091785], [0.0, 0.0, 40.06961], [2.762, 2.762, 24.11396], [2.762, 2.762, 32.091785], [2.762, 2.762, 40.06961], [2.762, 2.762, -0.0], [0.0, 0.0, 28.102873], [0.0, 0.0, 36.080698], [0.0, 0.0, 44.058523], [2.762, 2.762, 28.102873], [2.762, 2.762, 36.080698], [2.762, 2.762, 44.058523], [2.865009, 5.215634, 26.108416], [2.865009, 5.215634, 34.086241], [2.865009, 5.215634, 42.064066], [5.420991, 2.453634, 26.108416], [5.420991, 2.453634, 34.086241], [5.420991, 2.453634, 42.064066], [2.658991, 0.308366, 22.119504], [2.658991, 0.308366, 30.097329], [2.658991, 0.308366, 38.075154], [2.658991, 0.308366, 46.052979], [0.103009, 3.070366, 30.097329], [0.103009, 3.070366, 38.075154], [0.103009, 3.070366, 46.052979]]}, "structure_after_relaxing_A": {"symbols": ["O", "O", "O", "O", "O", "O", "O", "O", "O", "O", "O", "O", "O", "O", "O", "O", "O", "O", "O", "O", "O", "O", "O", "O", "O", "O", "O", "O", "O", "O", "O", "O", "O", "Ta", "Ta", "Ta", "Ta", "Ta", "Ta", "Ta", "Ta", "Ta", "Ta", "Ta", "K", "K", "K", "K", "K", "K", "K", "K", "K", "K", "K", "O", "O", "O", "O", "O", "O", "O", "O", "O", "O", "O", "O", "O", "O", "O", "O", "O", "O", "O", "O", "O", "O", "O", "O", "O", "O", "O", "O", "O", "O", "O", "O", "O", "O", "O", "O", "O", "O", "O", "Sc", "Sc", "Sc", "Sc", "Sc", "Sc", "Sc", "Sc", "Sc", "Sc", "Sc", "Sc", "Sc", "Y", "Y", "Y", "Y", "Y", "Y", "Y", "Y", "Y", "Y", "Y", "Y", "Y"], "cell": [[5.524, 0.0, 0.0], [0.0, 5.524, 0.0], [0.0, 0.0, 48.047435]], "positions": [[1.087369, 1.536528, 47.520398], [1.378832, 1.383162, 8.042561], [1.382658, 1.37724, 16.0562], [4.140832, 1.378838, 8.044352], [4.142778, 1.388525, 16.121094], [1.564348, 4.399184, 47.503123], [1.383168, 4.145162, 8.042561], [1.369939, 4.139268, 16.047494], [4.145168, 4.140838, 8.044352], [4.133316, 4.150174, 16.107972], [0.113756, 0.008821, 1.95121], [0.00083, 0.000186, 10.05432], [0.089878, -0.005607, 18.098258], [2.677858, 2.762655, 2.06812], [2.76117, 2.762186, 10.05432], [2.649942, 2.796243, 18.094884], [1.387075, 1.353235, 4.067909], [1.378832, 1.383162, 12.06608], [1.296171, 1.490827, 20.280977], [4.157844, 1.364863, 3.999073], [4.140832, 1.378838, 12.064288], [3.985849, 1.240527, 19.946994], [1.369612, 4.128188, 4.066986], [1.383168, 4.145162, 12.06608], [1.613749, 4.395548, 20.421038], [4.149584, 4.141954, 3.998161], [4.145168, 4.140838, 12.064288], [4.338543, 3.985519, 19.941154], [5.508569, 5.518278, 6.032118], [5.52317, 5.523814, 14.076048], [2.777619, 2.757939, 6.054788], [2.76283, 2.761814, 14.076048], [3.072398, 2.609175, 21.995562], [-0.091772, -0.002174, 0.011637], [0.0, 0.0, 8.043456], [0.002646, -0.001132, 16.085331], [2.762, 2.762, 8.043456], [2.751151, 2.765692, 16.078257], [0.011557, -0.018005, 4.06689], [0.0, 0.0, 12.065184], [-0.048957, 0.061533, 20.125548], [2.762755, 2.743253, 3.984626], [2.762, 2.762, 12.065184], [2.792213, 2.85604, 20.113666], [2.752994, 5.480284, 2.074998], [2.761977, 5.523997, 10.05432], [2.751334, 5.537757, 18.052586], [0.009263, 2.716261, 2.072201], [2.3e-05, 2.761997, 10.05432], [-0.005725, 2.742705, 18.040846], [2.76566, -0.00787, 6.041688], [2.762023, 3e-06, 14.076048], [5.525056, 2.753825, 6.041232], [5.523977, 2.762003, 14.076048], [5.577316, 2.919773, 22.175946], [1.335306, 1.511433, 23.695568], [1.083969, 1.679674, 31.542848], [1.083774, 1.683408, 39.516395], [3.986953, 1.10371, 24.533193], [3.845969, 1.082326, 32.640722], [3.8504, 1.095597, 40.616863], [3.821823, 0.981457, 0.042239], [1.906485, 4.524074, 23.710894], [1.678031, 4.441674, 31.542848], [1.673083, 4.444661, 39.51447], [4.493182, 3.864915, 24.714317], [4.440031, 3.844326, 32.640722], [4.428972, 3.860654, 40.62486], [4.550603, 3.799913, 0.041883], [0.748981, 0.272008, 26.141269], [0.709903, 0.29932, 34.086241], [0.720329, 0.312505, 42.0423], [2.09035, 3.065245, 26.1252], [2.052097, 3.06132, 34.086241], [2.039245, 3.072578, 42.042066], [1.114872, 1.667414, 28.654657], [1.083969, 1.679674, 36.629634], [1.071264, 1.689234, 44.594948], [3.888425, 1.096717, 27.491022], [3.845969, 1.082326, 35.531761], [3.847234, 1.081985, 43.502142], [1.679529, 4.418329, 28.688083], [1.678031, 4.441674, 36.629634], [1.699569, 4.465531, 44.574406], [4.474341, 3.833778, 27.575736], [4.440031, 3.844326, 35.531761], [4.453676, 3.838347, 43.526166], [5.036883, 5.52244, 22.029518], [4.8147, 5.227324, 30.101089], [4.814097, 5.22468, 38.075154], [4.908313, 5.296722, 46.009246], [3.486842, 2.453058, 30.099541], [3.471903, 2.46268, 38.075154], [3.381699, 2.513766, 45.984621], [0.141842, -0.0563, 24.160785], [0.0, 0.0, 32.091785], [-0.001037, 0.006536, 40.056671], [2.782543, 2.772693, 24.177648], [2.762, 2.762, 32.091785], [2.758122, 2.768185, 40.059242], [2.801801, 2.795435, -0.020259], [0.022359, -0.007648, 28.107518], [0.0, 0.0, 36.080698], [0.032182, 0.005142, 44.011385], [2.791431, 2.769584, 28.10858], [2.762, 2.762, 36.080698], [2.732341, 2.768097, 44.023301], [2.927477, 5.235107, 26.022972], [2.865009, 5.215634, 34.086241], [2.871359, 5.221109, 42.054829], [5.458637, 2.43845, 26.125243], [5.420991, 2.453634, 34.086241], [5.409181, 2.459213, 42.05282], [2.74358, 0.349786, 22.260926], [2.659049, 0.305975, 30.104554], [2.658991, 0.308366, 38.075154], [2.680119, 0.325402, 46.038532], [0.117836, 3.072082, 30.084824], [0.103009, 3.070366, 38.075154], [0.033919, 3.063325, 46.032409]]}}, "run_times": ["r²SCAN relaxation of a strained layer in the DFT code, 4 runs (20 atoms): 23 to 98 s each on 16 vCPUs (AMD EPYC, Intel Xeon).", "r²SCAN bands and permittivity of a strained layer in the DFT code, 2 runs (20 atoms): 51 to 101 s each on 16 vCPUs (AMD EPYC, Intel Xeon).", "r²SCAN, HSE06, dielectric-dependent hybrid and spin–orbit levels of a strained layer in the DFT code, 2 runs (20 atoms): 94 to 190 s each on 16 vCPUs (AMD EPYC, Intel Xeon).", "r²SCAN relaxation of the superlattice (120 atoms): 222 s on 16 vCPUs (AMD EPYC)."]}